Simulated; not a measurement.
{"formula": "CrN", "space_group": "Fm-3m", "property": "the elastic constants, and the bulk, shear and Young's moduli, in a hybrid", "method": {"name": "small strains in a hybrid, starting from the crystal as relaxed in HSEsol", "program": "dft", "run_in": "HSEsol", "as_run": ["The DFT code strained the relaxed crystal in HSEsol. Its stresses aren't corrected for its coarse k-mesh, since r²SCAN may not hold this insulator's state."], "in_general": "The crystal is strained slightly along each independent direction, in the hybrid that relaxed it and its own magnetic order. Each cell's atoms are relaxed on a coarse k-mesh, and r²SCAN's change of stress on a fine one corrects for that, except in a magnetic or correlated insulator, or where a strain nearly closes r²SCAN's gap. The moduli are Hill's means at 0 K. The DFT code relaxes the crystal and each strained cell's atoms, and gives the stresses. Our own scripts combine them and fit the constants."}, "caution": "Some of these results are doubtful; see the notes after them.", "structure": {"cell": {"a": 4.106}, "sites": [["Cr", "4a", 0, 0, 0], ["N", "4b", 0.5, 0.5, 0.5]], "relaxed_in": "HSEsol", "starting_structure": "a measured one from the Crystallography Open Database"}, "values": {"bulk_modulus_in_GPa": 292, "shear_modulus_in_GPa": 218, "Young's_modulus_in_GPa": 524}, "notes_on_the_results": {"notes": ["The DFT code strained the relaxed crystal in HSEsol. Its stresses aren't corrected for its coarse k-mesh, since r²SCAN may not hold this insulator's state.", "Elastic constants in GPa (atoms relaxed under strains of about 1%, averaged over magnetic domains): C₁₁ = 681, C₁₂ = 97.2, C₄₄ = 179.", "A polycrystal, by Hill's mean: bulk modulus 292 GPa, shear modulus 218 GPa, Young's modulus 524 GPa, Poisson's ratio 0.20."]}, "run_times": {"this_calculation": ["HSEsol relaxation in a fixed cell for the elastic constants, 7 runs (8 atoms, 108 k-points, spin-polarised): from 54 s (3 steps) to 4.8 min (5 steps) on 16 vCPUs, summing to 17 min."]}}